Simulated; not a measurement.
{"formula": "CsZn2ScBr8", "space_group": "R-3", "property": "effective masses", "method": {"name": "r²SCAN+rVV10 without spin–orbit coupling or phonons, as the bare bands' conductivity masses, averaged over each edge's carriers at 300 K", "program": "The DFT code and BoltzTraP2 26.3.1"}, "notes": ["A carrier's mass is the harmonic mean over directions.", "The distance to the next band is the least at one k-point, among the states within 0.1 eV of the edge.", "Values are capped at 50 mₑ. A heavier mass is only rough, and the interpolation's noise can make it far too light.", "Coordinates of k are in the reciprocal axes of the conventional cell.", "The remaining notes are on the crystal's structure and ground state.", "The gap of a halide in r²SCAN+rVV10 is typically 25 to 35% too narrow, by our tests."], "caution": "Some of these results are doubtful; see the notes after them.", "values": {"electron_mass_mₑ": 3.2, "electron_masses_by_direction_mₑ": {"in the ab plane": 2.1, "along c": "over 50"}, "electron_density_of_states_mass_mₑ": 9.1, "effective_density_of_conduction_states_at_300_K_per_cm3": 6.9e+20, "conduction_bottom_at": "zone-boundary point k = (0, 0.5, 1)", "distance_to_the_next_conduction_band_eV": 0.01, "hole_mass_mₑ": 5.0, "hole_masses_by_direction_mₑ": {"in the ab plane": 3.4, "along c": "over 50"}, "hole_density_of_states_mass_mₑ": 8.4, "effective_density_of_valence_states_at_300_K_per_cm3": 6.1e+20, "valence_top_at": "near k = (0.33, 0.36, 0.17)", "distance_to_the_next_valence_band_eV": 0.0}, "structure": {"cell": {"a": 6.629, "c": 28.671}, "sites": [["Cs", "3a", 0, 0, 0], ["Zn", "6c", 0, 0, 0.2482], ["Sc", "3b", 0, 0, 0.5], ["Br", "6c", 0, 0, 0.3293], ["Br", "18f", -0.0006, 0.3477, 0.22]], "relaxed_in": "r²SCAN+rVV10", "starting_structure": "a calculated one from the Alexandria database"}, "ground_state": {"method": "r²SCAN+rVV10", "program": "dft", "energy_above_hull_meV_per_atom": 39, "magnetic_order": "none"}, "notes_on_the_results": {"notes": ["Electrons, whose edge lies at the zone-boundary point k = (0, 0.5, 1): 2.15 mₑ in the ab plane and 340 along c, with a harmonic mean of 3.22. Their density-of-states mass, with all bands and valleys, is 9.08 mₑ. At the edge's own wavevector, the next band lies 0.28 eV higher. Among the states within 0.1 eV of the edge, that vertical distance falls to about 0.01 eV.", "Holes, whose edge lies at a point near k = (0.33, 0.36, 0.17): 3.43 mₑ in the ab plane and 53 along c, with a harmonic mean of 4.99. Their density-of-states mass, with all bands and valleys, is 8.42 mₑ. At the edge's own wavevector, the next band lies 0.45 eV lower. Among the states within 0.1 eV of the edge, that vertical distance falls to zero.", "The remaining notes are on the crystal's structure and ground state.", "The crystal's relaxation moved far from the starting structure."], "on_the_method": {"known_error": "We have no test on bands as narrow as its electrons' and holes', whose masses depend strongly on the functional, and whose real carriers often hop as small polarons."}}, "run_times": {"this_property": ["r²SCAN+rVV10 single point with band energies, 5 runs (12 atoms, 32 k-points): from 4 s (bands at 35 k-points) to 33 s (bands at 320 k-points) on 16 vCPUs, summing to 90 s.", "r²SCAN+rVV10 single point with band energies (12 atoms, 32 k-points, bands at 1 k-point): 10 s on 4 vCPUs (Intel Xeon).", "BoltzTraP2, band interpolation and Boltzmann transport (12 atoms, 6 bands, 532 irreducible k-points): 7 s on 4 vCPUs (Intel Xeon).", "Together these used 25 vCPU-minutes."]}}